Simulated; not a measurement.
{"formula": "Mo3Si", "space_group": "Pm-3n", "property": "optical response and colour of a metal", "method": {"name": "r²SCAN", "program": "dft", "known_error": "In our tests on 21 metals, its reflectance near 633 nm missed the measured one by 4 percentage points in the median, but by 19 to 28 in copper, TiN and AuAl₂, and in an earlier test by 38 in VN."}, "notes": ["The spectrum is that of independent particles, without local fields or spin–orbit coupling. The free electrons' damping isn't calculated, but taken as 0.1 eV. The transitions between bands are smeared by 0.1 eV, and their lifetimes, which would smooth peaks and dips, are left out.", "A reflectance is a flat surface's at normal incidence, and the colour is that of its mirror reflection in daylight. They and ε are means over polarisations. The film is free-standing and has that mean ε, and the sunlight is AM1.5G. The sphere is far smaller than the wavelength, and a value for a range is a mean over photon energy. The dip is the lowest clear local minimum from 390 to 750 nm, and its place is only rough.", "The lowest plasmon is taken as the first energy at which ε₁ rises through zero with an ε₂ under 2, or under 5 if that zero is sharp. The strongest peak of energy loss can lie far higher. Over 8 eV ε₁ often grazes zero, so the plasmon can be many eV wide, and another zero could have counted. Its energy hasn't been tested against measurement."], "structure": {"cell": {"a": 4.885}, "sites": [["Mo", "6c", 0.25, 0, 0.5], ["Si", "2a", 0, 0, 0]], "relaxed_in": "r²SCAN", "starting_structure": "a measured one from the Crystallography Open Database"}, "values": {"unscreened_plasma_energy_of_free_electrons_eV": 5.85, "lowest_plasmon_eV": 22.02, "interband_onset_eV": null, "reflectance_percent": {"450 nm": 61, "550 nm": 58, "633 nm": 59, "650 nm": 59}, "permittivity_at_633_nm": {"ε1": 7.2, "ε2": 33}, "dip_in_reflectance": {"wavelength_nm": 740, "reflectance_percent": 56}, "interband_ε2": {"0.5 eV": 84, "0.75 eV": 41, "1 eV": 32, "1.25 eV": 32, "1.5 eV": 28, "2 eV": 33, "3 eV": 24, "5 eV": 12}, "colour_CIELAB": {"L*": 81, "a*": 0, "b*": -1, "C*": 1}, "sunlight_absorbed_by_an_opaque_piece_percent": 37, "daylight_through_a_10_nm_film_percent": 13, "absorption_of_a_small_sphere_in_water_um2_per_um3": {"400 to 700 nm": 8.6, "700 to 1350 nm": 4.3}, "mean_interband_ε2_from_800_to_2500_nm": 39}, "ground_state": {"method": "r²SCAN", "program": "dft", "energy_above_hull_meV_per_atom": 0, "magnetic_order": "none"}, "notes_on_the_results": {"notes": ["The DFT code found the electrons' ground state again for the spectrum, with its own PAW datasets, at the structure that an earlier build had relaxed. The spectrum's ε₁ includes, at each photon energy, the part from the empty bands above those that are summed, and from the atoms' cores where their datasets allow that.", "The mean ε₁ first rises through zero at 1.37 eV, but with an ε₂ of 29 that is too damped to count as a plasmon. The lowest zero that is sharp, or has little loss, is the plasmon at 22.02 eV.", "The mean ε₂ of the transitions between bands is already over 1 at 0.3 eV, the lowest energy that is looked at, so no onset is given. A clear window, in which it stays under 1 just above the plasmon, is looked for only where the plasmon lies under 5 eV.", "The absorption of a small sphere of it in water has no strong, clear peak between 0.5 and 5 eV, but rises to 39 μm² per μm³ by 5 eV. The sphere's plasmon needs ε₁ near −3.5 and a small ε₂."]}, "run_times": {"this_property": ["r²SCAN single point with independent-particle optics (8 atoms, 500 k-points, 70 empty bands, k·p interpolation between the k-points): 55 s on 16 vCPUs (Intel Xeon)."]}}